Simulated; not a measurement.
{"formula": "RbGeBr3", "space_group": "Pna2_1", "property": "Seebeck coefficient against doping and temperature", "of": {"carriers": "electrons"}, "method": {"name": "Boltzmann equation at a constant relaxation time, on r²SCAN's bands with spin–orbit coupling and without rVV10", "program": "The DFT code and BoltzTraP2 26.3.1", "known_error": "In our only tests with gaps over 1 eV in r²SCAN, on three oxides and TiCoSb, whose gaps reach 2.2 eV, it fell short of all 14 measured coefficients, typically by a third. Our checks add no k-points between the lines that a note describes, so a value can occasionally be off by several times what they show, above all where many bands cross near an edge, as in a supercell."}, "notes": ["Each mass is that of one parabolic band with as many electrons and the same conductivity or Seebeck coefficient.", "The values without an axis are for grains of all orientations side by side.", "While one sign of carrier conducts, the coefficient depends on how the relaxation time changes with energy, and not on its length. The second set of values has scattering in proportion to the density of states, which in doped crystals missed measurements by more, nearly always falling short, and sometimes had the wrong sign.", "Doping only moves the Fermi level in the static crystal's bands, which is crude at 10²¹ per cm³. Phonon drag and polarons are left out, and whether the crystal can be so doped or so heated isn't calculated.", "The remaining notes are on the crystal's structure and ground state.", "The gap of a halide in r²SCAN+rVV10 is typically 25 to 35% too narrow, by our tests."], "caution": "Some of these results are doubtful; see the notes after them.", "values": {"net_doping_per_cm3": [1e+18, 1e+19, 1e+20, 1e+21], "seebeck_coefficient_microvolt_per_K": {"300 K": [-446, -260, -130, -63], "600 K": [-607, -412, -239, -110], "900 K": [-694, -497, -308, -144]}, "seebeck_coefficient_with_scattering_by_density_of_states_microvolt_per_K": {"300 K": [-358, -170, -44, -30], "600 K": [-478, -284, -118, -52], "900 K": [-564, -368, -186, -79]}, "seebeck_coefficient_by_axis_microvolt_per_K": {"a": {"300 K": [-447, -262, -143, -70], "600 K": [-628, -434, -261, -122], "900 K": [-718, -520, -330, -159]}, "b": {"300 K": [-451, -267, -149, -71], "600 K": [-635, -440, -265, -125], "900 K": [-723, -526, -334, -163]}, "c": {"300 K": [-445, -257, -122, -57], "600 K": [-593, -398, -224, -97], "900 K": [-675, -478, -289, -128]}}, "conductivity_over_relaxation_time_1e18_per_ohm_m_s": {"300 K": [0.054, 0.53, 4.6, 42], "600 K": [0.046, 0.46, 4.4, 40], "900 K": [0.042, 0.42, 4.1, 38]}, "conductivity_over_relaxation_time_by_axis_1e18_per_ohm_m_s": {"a": {"300 K": [0.032, 0.31, 2.8, 33], "600 K": [0.03, 0.3, 3.0, 32], "900 K": [0.031, 0.31, 3.1, 31]}, "b": {"300 K": [0.023, 0.22, 2.1, 25], "600 K": [0.022, 0.22, 2.3, 25], "900 K": [0.023, 0.23, 2.4, 25]}, "c": {"300 K": [0.11, 1.0, 9.0, 67], "600 K": [0.086, 0.85, 8.0, 63], "900 K": [0.073, 0.72, 7.0, 58]}}, "fermi_level_above_the_conduction_band_bottom_eV": {"300 K": [-0.06, 0.0, 0.1, 0.27], "600 K": [-0.2, -0.08, 0.05, 0.25], "900 K": [-0.38, -0.2, -0.01, 0.23]}, "conductivity_mass_in_electron_masses": {"300 K": [0.52, 0.53, 0.61, 0.68], "600 K": [0.61, 0.61, 0.64, 0.71], "900 K": [0.67, 0.67, 0.68, 0.74]}, "seebeck_mass_in_electron_masses": {"300 K": [0.69, 0.73, 1.1, 2.2], "600 K": [1.2, 1.2, 1.4, 2.0], "900 K": [1.6, 1.6, 1.7, 1.9]}, "highest_power_factor_over_relaxation_time_1e10_W_per_m_K2_s": {"300 K": 17, "600 K": 48, "900 K": 79}, "doping_at_that_power_factor_per_cm3": {"300 K": 8e+20, "600 K": 9e+20, "900 K": 1e+21}, "seebeck_coefficient_at_that_power_factor_microvolt_per_K": {"300 K": -70, "600 K": -116, "900 K": -144}, "with_a_coefficient_of_at_least_100_microvolt_per_K": {"highest_power_factor_over_relaxation_time_1e10_W_per_m_K2_s": {"300 K": 12}, "doping_at_that_power_factor_per_cm3": {"300 K": 3e+20}, "seebeck_coefficient_at_that_power_factor_microvolt_per_K": {"300 K": -101}}, "gap_of_these_bands_eV": 2.08}, "structure": {"cell": {"a": 8.187, "b": 7.407, "c": 11.17}, "sites": [["Rb", "4a", 0.0911, 0.0395, 0], ["Ge", "4a", 0.0338, 0.5184, 0.2303], ["Br", "4a", 0.0065, 0.5799, 0.0082], ["Br", "4a", 0.1816, 0.8089, 0.2832], ["Br", "4a", 0.2051, 0.8307, 0.7104]], "relaxed_in": "r²SCAN+rVV10", "starting_structure": "a measured one from the Crystallography Open Database"}, "ground_state": {"method": "r²SCAN+rVV10", "program": "dft", "energy_above_hull_meV_per_atom": 0, "magnetic_order": "none"}, "notes_on_the_results": {"notes": ["The bands have a gap of 2.08 eV, against a gap of 2.14 eV without spin–orbit coupling.", "Within 0.3 eV of their bottom, the conduction bands have minima at Γ (one valley), at Γ (one valley, 0.11 eV higher), at Γ (one valley, 0.20 eV higher) and at the zone-boundary point k = (0.5, 0.5, 0) (one valley, 0.26 eV higher). Here k is in the reciprocal axes of the conventional cell. Valleys with a barrier of under 15 meV between them count as one. Where two bands cross, the interpolation can make the crossing look like a valley.", "The sums count the calculated bands' states within 1.2 eV of the band edges, with BoltzTraP2's limit on the Fermi function's argument (fd._FD_XMAX) set to 60. For the second set, our script finds the mean squared velocity at each energy in bins of 0.005 meV, on up to eight randomly shifted k-meshes.", "BoltzTraP2 interpolated the bands from 704 k-points that symmetry leaves distinct, and misses further points near the edges by about 1 meV. The crystal's lattice planes lie up to 11.2 Å apart, so each k-point near a band edge was put on a line of 12 across the zone, at right angles to those planes. As a check, the sums were repeated with lines of half as many, and with a Fourier series that is smoother from one line to the next, each time with other random shifts. That changes the given tables of Seebeck coefficients and conductivities by 1% or less, with a coefficient's size taken as at least 86 μV/K and at most 500.", "The highest power factor is sought among the dopings of 10¹⁷ to 10²¹ per cm³ that give the coefficient the carriers' own sign, and leave the Fermi level within 0.5 eV of the gap. At 900 K it is still rising at one of those limits. At 300 K its coefficient is under 100 μV/K in size, so the carriers' own conduction of heat would leave a poor thermoelectric."]}, "run_times": {"this_property": ["r²SCAN single point (20 atoms, 18 k-points): 22 s on 4 vCPUs (AMD EPYC).", "r²SCAN single point (20 atoms, 72 k-points): 15 s on 16 vCPUs (AMD EPYC).", "r²SCAN single point with band energies, 2 runs (20 atoms, 18 k-points): 13 s (bands at 19 k-points) and 25 s (bands at 60 k-points) on 16 vCPUs (AMD EPYC).", "r²SCAN single point with band energies, 2 runs (20 atoms, 18 k-points, bands at 8 k-points): 28 to 30 s each on 4 vCPUs (AMD EPYC).", "r²SCAN+SOC single point with band energies, 3 runs (20 atoms, 18 k-points): from 51 s (bands at 20 k-points) to 7.1 min (bands at 168 k-points) on 16 vCPUs (Intel Xeon), summing to 12 min.", "r²SCAN+SOC single point with band energies, 3 runs (20 atoms, 18 k-points): from 4.2 min (bands at 150 k-points) to 6.8 min (bands at 149 k-points) on 16 vCPUs (Intel Xeon), summing to 16 min.", "BoltzTraP2, band interpolation and Boltzmann transport, 3 runs (20 atoms, 18 bands): from 16 s (704 irreducible k-points) to 19 s (641 irreducible k-points) on 4 vCPUs (AMD EPYC), summing to 53 s.", "BoltzTraP2, band interpolation and search for valleys (20 atoms, 18 bands, 261 irreducible k-points): 3 s on 4 vCPUs (AMD EPYC).", "Together these used 7.8 vCPU-hours."]}}